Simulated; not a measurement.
{"fragment": "NH2NH", "formula": "H3N2", "covered_by": "Br*, 7 in the cell, or 6.3 a nm²", "face": "Mo(321)", "about": "Part of a network of reactions for the thermal atomic layer deposition of Mo on itself. The slab was cut from the crystal at rev-vdW-DF2's lattice (a = 3.149 Å), and is 8.2 Å thick, with its lowest 45% of atoms held. It has narrow (110) terraces, between close-packed steps. In rev-vdW-DF2's tests of this slab with Cl, CO and an adatom, a finer k-mesh than the energies' moved an energy of adsorption by up to 0.02 eV (0.9%), a wider cell (where the site was the same) by 0.010 eV (0.5%), and more held layers by 0.007 eV (0.4%), where the percentages are of those energies' mean size.", "method": "Plane-wave PAW DFT in our DFT code. rev-vdW-DF2 made the structures and vibrations, from starts that learned potentials proposed, and r²SCAN+rVV10, optB88-vdW and RPBE are single points on those structures. optB88-vdW is close kin to rev-vdW-DF2, so their agreement shows little. RPBE has no dispersion, so it binds large fragments too weakly, to the slab and to each other. A star marks what is adsorbed. Energies are electronic, with no zero-point energy unless they say so. PET-MAD ran with D3 dispersion. The slab is Mo66, with its lowest 30 atoms held, in a cell of 1.11 nm² by 25 Å, with a dipole correction. Its k-mesh is 2×2 shifted for structures and 3×3 for energies, which are extrapolated from a Gaussian smearing of 0.2 eV. Each energy had a search for lower electronic states. rev-vdW-DF2's also tested for a magnet, and the other methods have spin only where it found one. In a bond or a structure the slab's atoms are marked (s) and the layer's (l), and z is from the slab's highest atom under the layer alone. Atoms count as bonded within 1.22 times the sum of their covalent radii plus 0.1 Å, and hollows of different stacking aren't told apart. Wavenumbers are with the slab held still, so by the reduced mass the stretch of a bond to one of its atoms is too low, by up to about half where that atom is much the lighter. The layer is held still too, so the stretch of a heavy atom's bond to one of its light atoms can be several times too low. The layer's copies are spectators, and whatever the equation names is added to them. Every structure has that same count, which stay whole on the slab but are arranged anew, and its energy is taken against the layer alone, as its own search arranged it, which needn't be the lowest way. What is added can squeeze the spectators into the rest of a small cell, which can cost more than on a wide face at this coverage. Only a metal atom that is added, bare or in a complex, may bond to spectators, and not if one of its ligands is their like. Any other bond to one counts as another species, and so as another step. Whether such a layer would form, or last at a process's temperature, isn't tested here.", "the_layer_alone_in_rev-vdW-DF2": {"copies_by_their_bonds": {"Br to 3 Mo": 4, "Br to 2 Mo": 3}}, "known_errors": ["Against 9 binding energies of H, O and small molecules on Ru, Rh and Ir, derived from measurements, the mean absolute error was 0.33 eV (29% of the mean size) in rev-vdW-DF2, 0.49 (43%) in r²SCAN+rVV10, 0.33 (29%) in optB88-vdW and 0.29 (25%) in RPBE. In rev-vdW-DF2, all of them were too strong. RPBE's error is mostly that of NH₃ and two alkanes, which it binds too weakly or not at all. In rev-vdW-DF2, 7 differences between them of over 0.2 eV (0.61 on average) were 25% off, and 100% had the right sign. So rev-vdW-DF2 missed our pass mark (0.2 eV and 25%, with differences under 50% off and 85% right in sign). Trends between faces are barely tested. No measured case had a halogen, a precursor or a large ligand, or was on Mo or a compound.", "That check is of clean faces. Among spectators only two values were checked, water's binding among O on Ru and CO's barrier to burning among O on Rh (with 0.44 of a layer, against the measured 0.5), and the mean absolute error was 0.18 eV (20% of the mean size) in rev-vdW-DF2, 0.33 (37%) in r²SCAN+rVV10, 0.18 (21%) in optB88-vdW and 0.27 (30%) in RPBE. These are too few for a pass.", "A lower arrangement may exist. A fragment that is no step's reactant has seldom had such a start.", "Of 161 random states and tops on covered faces, a search twice as long from another seed found one lower by over 0.1 eV for 29 (18%), by 1.12 eV at most, and only a higher one for 25. It found one for 1 of the 2 that had none.", "In 14 random cases with no spin in the narrower cells, VASP's r²SCAN+rVV10 gave the saddles' heights over their two ends within 0.008 eV of this program's on average (1.0% of their mean size), and 0.04 eV at worst."], "search": "The learned potential PET-MAD relaxed 68 starts, and then 32 changes to the lowest. Another learned potential relaxed the lowest again. DFT relaxed 4 of the proposed structures.", "reaction": "2 NH3(g) → NH2NH* + 1.5 H2(g)", "its_energy_eV": {"covered": {"rev-vdW-DF2": 0.16, "r²SCAN+rVV10": 0.19, "optB88-vdW": 0.16, "RPBE": 1.31, "range": "1.15 eV, 253% of their mean size (0.03 eV without RPBE)", "signs": "agree"}, "clean": {"rev-vdW-DF2": -0.35, "r²SCAN+rVV10": -0.35, "optB88-vdW": -0.36, "RPBE": 0.53}}, "rise_from_the_clean_face_eV": {"rev-vdW-DF2": 0.51, "r²SCAN+rVV10": 0.54, "optB88-vdW": 0.52, "RPBE": 0.78, "range": "0.27 eV, 46% of their mean size (0.03 eV without RPBE)", "signs": "agree"}, "in_rev-vdW-DF2": {"bonded": "N to 2 Mo; N to 1 Mo", "bonded_on_the_clean_face": "N to 2 Mo; N to 1 Mo", "bonds_to_the_slab_Å": {"N1–Mo(s)": [2.12, 2.17], "N3–Mo(s)": [2.31]}, "own_bonds_Å": {"N1–H2": 1.03, "N1–N3": 1.45, "N3–H4": 1.03, "N3–H5": 1.03}, "bader_charge_e": -0.44, "bader_charges_e": {"N1": -0.81, "H2": 0.36, "N3": -0.73, "H4": 0.38, "H5": 0.38}, "work_function_eV": {"the_layer_alone": 4.72, "with_it": 4.42}, "wavenumbers_cm-1": "185 217 364 409 503 610 761 908 1061 1179 1326 1559 3223 3292 3305", "to_the_nearest_spectators_Å": ["H4–Br(l) 2.57", "H5–Br(l) 3.09", "H5–Br(l) 3.12"], "structure_Å": "N1 0.00 0.00 1.48; H2 0.21 0.25 2.46; N3 -1.06 -0.99 1.43; H4 -1.89 -0.66 1.95; H5 -0.76 -1.89 1.83; Mo(s) -0.36 1.47 -0.01; Mo(s) 1.56 -0.50 0.06; Mo(s) -1.31 -0.96 -0.86; Br(l) -4.31 -0.63 1.07; Br(l) 0.55 -4.54 0.94; Br(l) -2.76 -4.28 1.96"}, "run_times": ["a search for a fragment's layers with the learned potential PET-MAD (80 atoms): 1,200 s on 16 vCPUs (AMD EPYC).", "anneals by molecular dynamics, and relaxations with a learned potential, and not DFT (73 atoms): 96 s on one shared H100.", "relaxations with a learned potential, and not DFT, 2 runs (73 to 78 atoms): 1 to 2 s each on one shared H100.", "rev-vdW-DF2 relaxation of a slab in our DFT code, 8 runs (73 to 78 atoms): 66 to 228 s each on 16 vCPUs (AMD EPYC, Intel Xeon).", "rev-vdW-DF2 single point on a slab in our DFT code, with a search for lower electronic states, 3 runs (73 to 78 atoms): 28 to 1,339 s each on 16 vCPUs (AMD EPYC, Intel Xeon).", "a search for a fragment's poses with the learned potential PET-MAD (71 atoms): 134 s on 16 vCPUs (AMD EPYC).", "a search for a fragment's poses among spectators with the learned potential PET-MAD (78 atoms): 169 s on 16 vCPUs (Intel Xeon).", "r²SCAN+rVV10 single point on a slab in our DFT code, with a search for lower electronic states, 2 runs (73 to 78 atoms): 133 to 178 s each on 16 vCPUs (AMD EPYC).", "optB88-vdW single point on a slab in our DFT code, with a search for lower electronic states, 2 runs (73 to 78 atoms): 58 to 200 s each on 16 vCPUs (AMD EPYC, Intel Xeon).", "RPBE single point on a slab in our DFT code, with a search for lower electronic states, 2 runs (73 to 78 atoms): 48 to 127 s each on 16 vCPUs (AMD EPYC, Intel Xeon).", "rev-vdW-DF2 force constants of an adsorbate by finite differences in our DFT code (78 atoms): 345 s on 16 vCPUs (AMD EPYC)."]}